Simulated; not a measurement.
{"formula": "KCuTeSe3", "space_group": "P2_1/m", "property": "orbital make-up of the electronic states", "method": {"name": "r²SCAN+rVV10, with Löwdin's projections of the states", "program": "our DFT code", "known_error": "In our tests on 61 crystals, our DFT code and VASP agreed within 0.05 eV on a centre and 1 point on a share nine times in ten, but another choice of orbitals often changes a share by 10 to 60% of itself, and typically moves a centre by 0.1 eV, or by 0.3 for an early metal's d and 0.7 for a metal's p."}, "notes": ["Our DFT code projects the states on free atoms' orbitals, made orthogonal by Löwdin's method, and our own script averages over energy, so counts and shares are approximate.", "A shell's centre is the mean energy of the middle 80% of its filled states, over all its element's atoms, and its marks are the means around their 10% and 90% points. Its count includes its share of the bonds, so a formally empty shell has one too.", "Energies are from the Fermi level, and states are counted down to −12 eV, or −17 for K 3p, Te 5s, Te 5p and Se 4p. A shell may have gaps between its marks, so its centre is a mean and needn't be a level. Weight in a distant band can pull a mark far out, and the centre too.", "Densities of states are of both spins, and are converged to about 5%, except beside narrow peaks and in dips. Those at the Fermi level are averaged over about 0.1 eV, so beside a steep edge they take in its tail.", "The empty d shell of K isn't projected on, though those of Ca, Sr and Ba are. So the other atoms' figures take in part of that weight, and can read up to about a fifth higher than they would beside one of those three.", "The rest of the states lies in shells that aren't named, such as most elements' outer s, or in no orbital, as between the atoms. Most metals' empty p shells aren't projected on, so their neighbours' counts and shares take in part of that weight.", "These states are calculated without spin–orbit coupling, which would split Se 4p and Te 5p.", "The remaining notes are on the crystal's structure and ground state.", "r²SCAN+rVV10 puts Cu's and Ag's filled d levels too high, so such a compound's gap is typically 0.6 to 1.1 eV too narrow, and can close."], "values": {"filled_shells": {"K 3p": {"electrons_per_atom": 6.0, "centre_eV": -14.61, "lower_mark_eV": -14.8, "upper_mark_eV": -14.3}, "Cu 3d": {"electrons_per_atom": 9.8, "centre_eV": -2.22, "lower_mark_eV": -3.7, "upper_mark_eV": -1.0}, "Te 5s": {"electrons_per_atom": 2.0, "centre_eV": -12.2, "lower_mark_eV": -15.5, "upper_mark_eV": -3.9}, "Te 5p": {"electrons_per_atom": 3.2, "centre_eV": null, "lower_mark_eV": null, "upper_mark_eV": -3.5}, "Se 4p": {"electrons_per_atom": 4.7, "centre_eV": -3.33, "lower_mark_eV": -5.9, "upper_mark_eV": -1.2}}, "states_at_the_fermi_level_per_eV_per_atom": 0.15, "mean_states_per_eV_per_atom_in_ranges_from_the_fermi_level": {"−1.5 to 0 eV": 0.52, "−0.3 to 0 eV": 0.14, "0 to 0.3 eV": 0.08, "0 to 1.5 eV": 0.42}, "shares_at_the_fermi_level_percent": {"Se 4p": 51, "Cu 3d": 31, "Te 5p": 13, "the rest": 6}, "states_at_the_fermi_level_per_eV_per_atom_of_its_element": {"Cu 3d": 0.27, "Te 5s": 0.001, "Te 5p": 0.11, "Se 4p": 0.15}}, "structure": {"cell": {"a": 9.023, "b": 4.042, "c": 9.156, "beta": 107.26}, "sites": [["K", "2e", 0.1973, 0.25, 0.2473], ["Cu", "2e", 0.069, 0.25, 0.5759], ["Te", "2e", 0.6721, 0.25, 0.1588], ["Se", "2e", 0.1183, 0.25, 0.8626], ["Se", "2e", 0.5372, 0.25, 0.822], ["Se", "2e", 0.7879, 0.25, 0.4672]], "relaxed_in": "r²SCAN+rVV10", "starting_structure": "a calculated one from the Alexandria database"}, "ground_state": {"method": "r²SCAN+rVV10", "program": "our DFT code", "energy_above_hull_meV_per_atom": 46, "magnetic_order": "none"}, "notes_on_the_results": {"notes": ["Part of Te 5p lies far down, among the s bands, which pull its lower mark down to −11.0 eV, and can pull its centre too, which comes out at −5.65 eV, so neither is given as a value.", "Within 1.5 eV of the Fermi level the density of states, per eV and atom and averaged over about 0.1 eV, is highest (1.14) at −1.05 eV. It stays above half of that from −1.43 to −0.88 eV. Within 1.5 eV of the Fermi level it is lowest (0.075) at +0.15 eV."]}, "run_times": {"this_property": ["Our DFT code, r²SCAN+rVV10 single point with density of states (12 atoms, 144 k-points, 1,024-point k-mesh for the density of states): 76 s on 16 vCPUs (Intel Xeon)."]}}